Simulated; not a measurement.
{"formula": "Sr3In3Ga2", "space_group": "Cmcm", "property": "orbital make-up of the electronic states", "method": {"name": "r²SCAN, with Löwdin's projections of the states", "program": "our DFT code", "known_error": "In our tests on 61 crystals, our DFT code and VASP agreed within 0.05 eV on a centre and 1 point on a share nine times in ten, but another choice of orbitals often changes a share by 10 to 60% of itself, and typically moves a centre by 0.1 eV, or by 0.3 for an early metal's d and 0.7 for a metal's p."}, "notes": ["Our DFT code projects the states on free atoms' orbitals, made orthogonal by Löwdin's method, and our own script averages over energy, so counts and shares are approximate.", "A shell's centre is the mean energy of the middle 80% of its filled states, over all its element's atoms, and its marks are the means around their 10% and 90% points. Its count includes its share of the bonds, so a formally empty shell has one too.", "Energies are from the Fermi level, and states are counted down to −17 eV. A shell may have gaps between its marks, so its centre is a mean and needn't be a level. Weight in a distant band can pull a mark far out, and the centre too.", "Densities of states are of both spins, and are converged to about 5%, except beside narrow peaks and in dips. Those at the Fermi level are averaged over about 0.1 eV, so beside a steep edge they take in its tail.", "The rest of the states lies in shells that aren't named, such as most elements' outer s, or in no orbital, as between the atoms. Most metals' empty p shells aren't projected on, so their neighbours' counts and shares take in part of that weight.", "The empty d shell of Sr is projected on for the shares, and not for the counts.", "The d shell of Sr is wide enough to take in part of the neighbours' states, so its weight at the Fermi level can be too high.", "These states are calculated without spin–orbit coupling, which would split In 5p."], "structure": {"cell": {"a": 4.798, "b": 11.684, "c": 16.451}, "sites": [["Sr", "4c", 0, 0.134, 0.25], ["Sr", "8f", 0, 0.4148, 0.1086], ["In", "4c", 0, 0.8391, 0.25], ["In", "8f", 0, 0.1267, 0.0335], ["Ga", "8f", 0, 0.2887, 0.6027]], "relaxed_in": "r²SCAN", "starting_structure": "a calculated one from the Materials Project"}, "values": {"filled_shells": {"In 5s": {"electrons_per_atom": 1.3, "centre_eV": -5.48, "lower_mark_eV": -8.0, "upper_mark_eV": -2.3}, "In 5p": {"electrons_per_atom": 2.5, "centre_eV": -2.03, "lower_mark_eV": -6.1, "upper_mark_eV": -0.5}, "Ga 4s": {"electrons_per_atom": 1.2, "centre_eV": -6.28, "lower_mark_eV": -8.3, "upper_mark_eV": -2.9}, "Ga 4p": {"electrons_per_atom": 2.6, "centre_eV": -2.33, "lower_mark_eV": -6.0, "upper_mark_eV": -0.6}}, "states_at_the_fermi_level_per_eV_per_atom": 0.25, "mean_states_per_eV_per_atom_in_ranges_from_the_fermi_level": {"−1.5 to 0 eV": 0.55, "−0.3 to 0 eV": 0.3, "0 to 0.3 eV": 0.23, "0 to 1.5 eV": 0.47}, "shares_at_the_fermi_level_percent": {"In 5p": 37, "Sr 4d": 35, "Ga 4p": 18, "In 5s": 4, "Ga 4s": 2, "the rest": 4}, "states_at_the_fermi_level_per_eV_per_atom_of_its_element": {"Sr 4d": 0.24, "In 5s": 0.028, "In 5p": 0.25, "Ga 4s": 0.019, "Ga 4p": 0.18}}, "ground_state": {"method": "r²SCAN", "program": "our DFT code", "energy_above_hull_meV_per_atom": 28, "magnetic_order": "none"}, "notes_on_the_results": {"notes": ["Within 1.5 eV of the Fermi level the density of states, per eV and atom and averaged over about 0.1 eV, is highest (0.83) at −0.75 eV. It stays above half of that from −2.12 to −0.43 eV, which reaches beyond those 1.5 eV. Within 1.5 eV of the Fermi level it is lowest (0.22) at +0.20 eV."]}, "run_times": {"this_property": ["Our DFT code, r²SCAN single point with density of states, 2 runs (16 atoms, 192 k-points, 900-point k-mesh for the density of states): 75 to 85 s each on 16 vCPUs (AMD EPYC).", "Of these, the runs added for the analysis of the shells (methods run: r²SCAN) used 20 vCPU-minutes.", "Of these, the runs added for the analysis of the Fermi level (methods run: r²SCAN) used 23 vCPU-minutes.", "A calculation may also rest on runs that weren't added for it."]}}